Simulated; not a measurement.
{"formula": "Ca3Pt2Ag", "space_group": "Cmmm", "property": "orbital make-up of the electronic states", "method": {"name": "r²SCAN, with Löwdin's projections of the states", "program": "our DFT code", "known_error": "In our tests on 61 crystals, our DFT code and VASP agreed within 0.05 eV on a centre and 1 point on a share nine times in ten, but another choice of orbitals often changes a share by 10 to 60% of itself, and typically moves a centre by 0.1 eV, or by 0.3 for an early metal's d and 0.7 for a metal's p."}, "notes": ["Our DFT code projects the states on free atoms' orbitals, made orthogonal by Löwdin's method, and our own script averages over energy, so counts and shares are approximate.", "A shell's centre is the mean energy of the middle 80% of its filled states, over all its element's atoms, and its marks are the means around their 10% and 90% points. Its count includes its share of the bonds, so a formally empty shell has one too.", "Energies are from the Fermi level, and states are counted down to −12 eV. A shell may have gaps between its marks, so its centre is a mean and needn't be a level. Weight in a distant band can pull a mark far out, and the centre too.", "Densities of states are of both spins, and are converged to about 5%, except beside narrow peaks and in dips. Those at the Fermi level are averaged over about 0.1 eV, so beside a steep edge they take in its tail.", "The empty d shell of Ca is projected on for the shares, and not for the counts.", "The d shell of Ca is wide enough to take in part of the neighbours' states, so its weight at the Fermi level can be too high.", "These states are calculated without spin–orbit coupling, which would split Pt 5d."], "caution": "Some of these results are doubtful; see the notes after them.", "structure": {"cell": {"a": 4.993, "b": 14.95, "c": 3.539}, "sites": [["Ca", "2a", 0, 0, 0], ["Ca", "4i", 0, 0.3237, 0], ["Pt", "4j", 0, 0.1596, 0.5], ["Ag", "2c", 0.5, 0, 0.5]], "relaxed_in": "r²SCAN", "starting_structure": "a calculated one from the Alexandria database"}, "values": {"filled_shells": {"Pt 5d": {"electrons_per_atom": 9.5, "centre_eV": -2.81, "lower_mark_eV": -3.5, "upper_mark_eV": -2.0}, "Ag 4d": {"electrons_per_atom": 9.9, "centre_eV": -5.24, "lower_mark_eV": -5.5, "upper_mark_eV": -4.8}}, "states_at_the_fermi_level_per_eV_per_atom": 0.28, "mean_states_per_eV_per_atom_in_ranges_from_the_fermi_level": {"−1.5 to 0 eV": 0.3, "−0.3 to 0 eV": 0.23, "0 to 0.3 eV": 0.42, "0 to 1.5 eV": 0.52}, "shares_at_the_fermi_level_percent": {"Ca 3d": 41, "Pt 5d": 10, "Ag 4d": 1, "the rest": 48}, "states_at_the_fermi_level_per_eV_per_atom_of_its_element": {"Ca 3d": 0.23, "Pt 5d": 0.088, "Ag 4d": 0.019}}, "ground_state": {"method": "r²SCAN", "program": "our DFT code", "energy_above_hull_meV_per_atom": 36, "magnetic_order": "none"}, "notes_on_the_results": {"notes": ["Within 1.5 eV of the Fermi level the density of states, per eV and atom and averaged over about 0.1 eV, is highest (0.61) at +0.85 eV. Within 1.5 eV of the Fermi level it is lowest (0.17) at −0.55 eV.", "The rest of the states lies in shells that aren't named, such as most elements' outer s, or in no orbital, as between the atoms. At the Fermi level it is so large that the named shells are a poor description. Most metals' empty p shells aren't projected on, so their neighbours' counts and shares take in part of that weight."]}, "run_times": {"this_property": ["Our DFT code, r²SCAN single point with density of states, 2 runs (6 atoms, 640 k-points, 3,724-point k-mesh for the density of states): 15 to 27 s each on 16 vCPUs.", "Of these, the runs added for the analysis of the shells (methods run: r²SCAN) used 4.0 vCPU-minutes.", "Of these, the runs added for the analysis of the Fermi level (methods run: r²SCAN) used 7.2 vCPU-minutes.", "A calculation may also rest on runs that weren't added for it."]}}